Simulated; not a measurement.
{"formula": "CuCl", "space_group": "F-43m", "property": "relaxed structure and ground state", "method": {"name": "optB86b-vdW", "program": "VASP 6.6.1", "in_general": "The crystal is relaxed with density functional theory in VASP, a plane-wave PAW code, using optB86b-vdW, a nonlocal van der Waals functional, with spin. DFT starts from a learned potential's guess (PET-MAD or PET-OMat) where that lies near the starting structure, and from the starting structure too where the guess goes far. A few collinear magnetic orders are tried wherever a moment survives, and the relaxation keeps the starting symmetry unless such an order lowers it. All this is at 0 K, for perfectly ordered crystals, without zero-point energy, spin–orbit coupling or a Hubbard U. VASP gives the energies, forces and stresses, and our own optimiser moves the atoms and the cell, with the stress corrected for the finite cutoff."}, "structure": {"cell": {"a": 5.368}, "sites": [["Cu", "4a", 0, 0, 0], ["Cl", "4c", 0.25, 0.25, 0.25]], "relaxed_in": "optB86b-vdW", "starting_structure": "a measured one from the Crystallography Open Database", "before_relaxation": {"space_group": "F-43m", "cell": {"a": 5.42}, "sites": [["Cu", "4a", 0, 0, 0], ["Cl", "4c", 0.25, 0.25, 0.25]]}}, "values": {"volume_Å3_per_atom": 19.33, "density_g_per_cm3": 4.25, "formation_energy_eV_per_atom": -0.512, "band_gap_eV": 0.58, "least_direct_gap_eV": 0.58, "magnetic_order": "none"}, "measured": ["Measured at an unlisted temperature: a = 5.420 Å (Hull and Keen, Physical Review B, 1994; COD 9013925). The relaxed volume is 2.9% smaller."], "notes_on_the_results": {"notes": ["Relaxed CuCl: space group F-43m, 2 atoms in the primitive cell, 19.33 Å³ per atom, 4.25 g/cm³", "Neighbours: Cu has 4 Cl at 2.32 Å [CuCl₄ tetrahedron]. Cl has 4 Cu at 2.32 Å. The shortest Cu–Cu distance is 3.80 Å.", "Formation energy: −0.512 eV per atom, from fcc Cu (space group Fm-3m) and Cl₂ molecules.", "Magnetism: no moments. No lower state came from starting with parallel or opposed spins.", "Band gap (optB86b-vdW): 0.58 eV, direct, at Γ."]}, "run_times": {"this_calculation": ["VASP, optB86b-vdW single point, 5 runs: from 8 s (2 atoms, 6×6×6 k-mesh, light settings) to 25 s (2 atoms, 12×12×12 k-mesh) on 16 vCPUs (AMD EPYC), summing to 91 s.", "The learned potential PET-OMat, finite-difference Hessian to precondition DFT's relaxation (2 atoms): 7 s on 4 vCPUs (Intel Xeon).", "VASP, optB86b-vdW relaxation (2 atoms, 6×6×6 k-mesh, 3 steps): 27 s on 16 vCPUs (AMD EPYC).", "VASP, optB86b-vdW single point with band energies (2 atoms, 8×8×8 k-mesh, bands at 110 k-points): 24 s on 16 vCPUs (AMD EPYC).", "Together these used 38 vCPU-minutes."]}}